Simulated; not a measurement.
{"step": "CH3C(CH)NC* → CH3CCH* + CN*", "face": "NiSi(111)", "about": "Part of a network of reactions for the thermal atomic layer deposition of NiSi on itself. The slab was cut from the crystal at rev-vdW-DF2's lattice (a = 5.156, b = 3.364, c = 5.600 Å), and is 8.2 Å thick, with its lowest 57% of atoms held and Ni and Si outermost. In rev-vdW-DF2 it had the lowest surface energy, by only 1 to 3%, of 39 endings of 9 low-index faces that aren't polar, each in its smallest cell, at chemical potentials midway between those of the film's equilibria with its two neighbouring solids. In rev-vdW-DF2's tests of this slab with Cl, CO and an adatom, a finer k-mesh than the energies' moved an energy of adsorption by up to 0.01 eV (0.8%), a wider cell (where the site was the same) by 0.009 eV (0.7%), and more held layers by 0.03 eV (2.3%), where the percentages are of those energies' mean size.", "method": "Plane-wave PAW DFT in our DFT code. rev-vdW-DF2 made the structures and vibrations, from starts that learned potentials proposed, and r²SCAN+rVV10, optB88-vdW and RPBE are single points on those structures. optB88-vdW is close kin to rev-vdW-DF2, so their agreement shows little, and RPBE has no dispersion, so it binds large fragments too weakly. A star marks what is adsorbed. Each fragment is alone in its cell on a clean face, where a film that grows is crowded and rough. Energies are electronic, with no zero-point energy unless they say so. The slab is Ni42Si48, with its lowest 51 atoms held, in a cell of 1.16 nm² by 25 Å, with a dipole correction. Its k-mesh is 2×2 shifted for structures and 3×3 shifted for energies, which are extrapolated from a Gaussian smearing of 0.2 eV. Each energy had a search for lower electronic states. rev-vdW-DF2's also tested for a magnet, and the other methods have spin only where it found one. Wavenumbers are with the slab held still, so by the reduced mass the stretch of a bond to one of its atoms is too low, by up to about half where that atom is much the lighter. Reactants and products are each at their lowest found, and apart, from runs that aren't among those timed here. Atoms count as bonded within 1.22 times the sum of their covalent radii plus 0.1 Å, and hollows of different stacking aren't told apart.", "search": "The learned potential PET-MAD began 18 scans and 40 guesses with the bonds half made, and refined the lowest, which it also tried at 24 other places. Another learned potential climbed from 32 copies of the lowest tops. DFT tried 2 of the lowest paths, and a lower one may exist. Moves between sites and conformers are taken to be faster than the step. One calculator jumped between all these structures, which is the likely cause of any warning on its trajectory's energy.", "known_errors": ["Against 15 barriers of small molecules on Ru, Rh, Ir and NiAl, derived from measurements (three are those of functionals that match molecular beams, one of them RPBE), the mean absolute error was 0.41 eV (46% of the mean size) in rev-vdW-DF2, 0.50 (55%) in r²SCAN+rVV10, 0.35 (39%) in optB88-vdW and 0.16 (18%) in RPBE. On average rev-vdW-DF2 put the 7 from the gas 0.56 eV (77%) too low, the 5 splittings on the surface 0.29 eV (31%) too low and the 3 recombinations 0.28 eV (22%) too high. In rev-vdW-DF2, 29 differences between them of over 0.2 eV (0.87 on average) were 58% off, and 86% had the right sign. So rev-vdW-DF2 missed our pass mark (0.2 eV and 25%, with differences under 50% off and 85% right in sign). RPBE met it. Trends between faces are barely tested. No measured case had a halogen, a precursor or a large ligand, or was on Mo or a silicide.", "A random 162 steps were searched again on PET-MAD alone, about three times as hard and from another seed. In rev-vdW-DF2 its top was over 0.1 eV lower (about 14% of a typical barrier) in 24, and that much higher in 11. Only 10 of the lower ones were converged saddles that lead to the products, and those were at most 0.5 eV lower.", "As a test of the program alone, VASP made r²SCAN+rVV10 single points on the same structures for 1099 steps of smaller fragments without spin. Its barriers differed from our DFT code's by a mean 0.004 eV (0.6% of their mean size), and by at most 0.03."], "outcome": "The top is a saddle that was converged on DFT's forces, with a negative curvature along its mode. DFT relaxations from its two sides gave the structures before and after it. Those could stop at 0.05 eV/Å, so either may be a shelf and no true minimum.", "top_above_the_reactants_eV": {"rev-vdW-DF2": 0.81, "r²SCAN+rVV10": 0.82, "optB88-vdW": 0.68, "RPBE": 0.68, "range": "0.14 eV, 19% of their mean size (0.14 eV without RPBE)"}, "reaction_energy_eV": {"rev-vdW-DF2": -0.53, "r²SCAN+rVV10": -0.66, "optB88-vdW": -0.55, "RPBE": -0.6, "range": "0.13 eV, 22% of their mean size (0.13 eV without RPBE)", "signs": "agree"}, "rates": {"about": "By transition-state theory, at kT/h over the highest in free energy of the top and the two sides, with no tunnelling, diffusion or count of equivalent paths. Where two fragments meet, a constant is per site, and is to be multiplied by both coverages. The adsorbate's atoms vibrate harmonically on a rigid slab, with imaginary modes and those under 50 cm⁻¹ raised to that, which understates the entropy of what is loosely bound.", "°C": [200, 300, 400], "forward": {"rev-vdW-DF2_zero_point_change_to_the_top_eV": -0.07, "rev-vdW-DF2_prefactor_over_the_top_at_300_°C_per_s": "1.5e+13", "log10_rate_constant_per_s": {"rev-vdW-DF2": [5.2, 6.7, 7.7], "r²SCAN+rVV10": [5.0, 6.5, 7.6], "optB88-vdW": [6.6, 7.8, 8.7], "RPBE": [6.6, 7.8, 8.7], "range": [1.6, 1.3, 1.1], "range_without_RPBE": [1.6, 1.3, 1.1]}}, "backward": {"rev-vdW-DF2_zero_point_change_to_the_top_eV": -0.03, "rev-vdW-DF2_prefactor_over_the_top_at_300_°C_per_s": "1.2e+13", "log10_rate_constant_per_s": {"rev-vdW-DF2": [-0.9, 1.6, 3.4], "r²SCAN+rVV10": [-2.4, 0.4, 2.3], "optB88-vdW": [0.3, 2.6, 4.2], "RPBE": [-0.2, 2.2, 3.9], "range": [2.7, 2.2, 1.9], "range_without_RPBE": [2.7, 2.2, 1.9]}}}, "in_rev-vdW-DF2": {"apart": {"CH3C(CH)NC*": "C to 1 Ni and 2 Si; N to 1 Si; C to 1 Ni; C to 1 Ni and 1 Si", "CH3CCH*": "C to 1 Ni and 1 Si (×2)", "CN*": "C to 1 Ni and 2 Si; N to 2 Si"}, "along_the_path": {"before": {"eV_against_the_top_on_the_structures_mesh": -0.29, "parting_N2–C3_Å": 1.46, "bonded": "C to 1 Si (×2); C to 2 Si"}, "top": {"eV_against_the_top_on_the_structures_mesh": 0.0, "parting_N2–C3_Å": 1.89, "bonded": "C to 1 Si (×2); C to 2 Si"}, "after": {"eV_against_the_top_on_the_structures_mesh": -1.14, "parting_N2–C3_Å": 3.99, "bonded": "C to 1 Si; C to 1 Ni and 1 Si; C to 2 Si"}}, "at_the_top": {"bonds_to_the_slab_Å": {"C1–Si(s)": [1.87], "C3–Si(s)": [1.96], "C4–Si(s)": [1.91, 2.01]}, "own_bonds_Å": {"C1–N2": 1.18, "C3–C4": 1.47, "C4–H5": 1.1, "C3–C6": 1.51, "C6–H7": 1.1, "C6–H8": 1.1, "C6–H9": 1.1}, "bader_charge_e": -2.27, "bader_charges_e": {"C1": 0.29, "N2": -1.14, "C3": -0.43, "C4": -1.16, "H5": 0.05, "C6": 0.04, "H7": 0.02, "H8": 0.03, "H9": 0.02}, "work_function_eV": {"clean": 4.92, "with_it": 4.67}, "largest_move_of_a_slab_atom_Å": 0.33, "wavenumbers_cm-1": "396i 147 164 196 238 286 315 336 368 408 454 528 628 815 904 979 1017 1138 1179 1342 1415 1420 1977 2937 2942 3003 3017", "structure_Å": "C1 0.00 0.00 1.51; N2 -0.59 0.83 2.12; C3 -1.38 2.37 1.35; C4 -0.25 3.25 1.02; H5 0.27 3.71 1.87; C6 -2.27 2.78 2.50; H7 -3.05 2.02 2.70; H8 -1.67 2.92 3.41; H9 -2.76 3.73 2.27; Si(s) 0.76 -0.78 -0.01; Si(s) -2.07 1.57 -0.30; Si(s) -0.83 4.68 -0.26; Si(s) 0.96 2.55 -0.29"}}, "doubts": ["Some of these results are doubtful; see the notes after them."], "notes_on_the_results": {"doubts": ["CH3C(CH)NC* moves an atom of the slab by 0.77 Å, so it doesn't simply lie on the face as that was cut."]}, "run_times": ["a search for a fragment's poses with the learned potential PET-MAD (99 atoms): 842 s on 16 vCPUs (Intel Xeon).", "a search for a step's saddles with the learned potential PET-MAD (99 atoms): 488 s on 16 vCPUs (AMD EPYC).", "rev-vdW-DF2 search for a saddle and its ends in our DFT code, with the learned potential PET-MAD choosing the steps (99 atoms): 657 s on 16 vCPUs (Intel Xeon).", "rev-vdW-DF2 relaxation of a slab in our DFT code (90 atoms): 40 s on 16 vCPUs (AMD EPYC).", "rev-vdW-DF2 single point on a slab in our DFT code, with a search for lower electronic states, 3 runs (90 to 99 atoms): 27 to 255 s each on 16 vCPUs (AMD EPYC).", "r²SCAN+rVV10 single point on a slab in our DFT code, with a search for lower electronic states, 2 runs (90 to 99 atoms): 126 to 181 s each on 16 vCPUs (AMD EPYC).", "optB88-vdW single point on a slab in our DFT code, with a search for lower electronic states, 2 runs (90 to 99 atoms): 44 to 112 s each on 16 vCPUs (AMD EPYC, Intel Xeon).", "RPBE single point on a slab in our DFT code, with a search for lower electronic states, 2 runs (90 to 99 atoms): 29 to 54 s each on 16 vCPUs (AMD EPYC).", "searches for saddles and their ends with a learned potential, and not DFT (99 atoms): 24 s on one shared H100.", "rev-vdW-DF2 force constants of an adsorbate by finite differences in our DFT code, 2 runs (99 atoms): 387 to 1,073 s each on 16 vCPUs (AMD EPYC, Intel Xeon)."]}